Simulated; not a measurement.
{"formula": "Rb3Bi2ZrTe6", "space_group": "C2/m", "property": "relaxed structure and formation energy", "method": {"name": "r²SCAN+rVV10", "program": "dft"}, "notes": ["A learned potential took the relaxation's first steps, and DFT finished it. No distortion of lower symmetry was looked for, except any that an order of spins or orbitals brings, so the crystal may be unstable against one.", "The hull is built from a list of measured and predicted phases of these elements, in the same method. Most of those were relaxed by a learned potential and then loosely by DFT, which in a few left the potential's cell as it was.", "In our tests the cohesive energies of 22 transition metals missed by 0.4 eV per atom on average, and a compound carries its elements' errors in proportion.", "Without spin–orbit coupling, which lowers free atoms of Tl, Pb, Bi and Po, the cohesive energy is too high.", "A label such as Rb1 counts that element's sites, in the structure's order.", "Our list of phases has no other structure of this formula, so none was compared.", "Without spin–orbit coupling, the gap in r²SCAN+rVV10 of a compound of Pb, Bi or Po can be far wider than the real one, as it is in PbTe and Bi₂Te₃.", "r²SCAN+rVV10 can choose the wrong magnetic order, or give one to a crystal that really has none."], "caution": "Some of these results are doubtful; see the notes after them.", "structure": {"cell": {"a": 7.764, "b": 13.712, "c": 8.747, "beta": 107.74}, "sites": [["Rb", "2a", 0, 0, 0], ["Rb", "4g", 0, 0.3257, 0], ["Bi", "4h", 0, 0.1656, 0.5], ["Zr", "2d", 0, 0.5, 0.5], ["Te", "4i", 0.2557, 0, 0.7043], ["Te", "8j", 0.2228, 0.3403, 0.6963]], "relaxed_in": "r²SCAN+rVV10", "before_relaxation": {"source": "a calculated one from the Alexandria database", "space_group": "C2/m", "cell": {"a": 7.959, "b": 13.808, "c": 8.815, "beta": 107.56}, "sites": [["Rb", "2a", 0, 0, 0], ["Rb", "4g", 0, 0.3272, 0], ["Bi", "4h", 0, 0.1658, 0.5], ["Zr", "2d", 0, 0.5, 0.5], ["Te", "4i", 0.2528, 0, 0.6962], ["Te", "8j", 0.2213, 0.3431, 0.6938]]}}, "values": {"formation_energy_eV_per_atom": -0.853, "energy_above_hull_meV_per_atom": 45, "cohesive_energy_eV_per_atom": 3.24, "band_gap_eV": 0.06, "gap_is_direct": false, "least_direct_gap_eV": 0.08, "density_g_per_cm3": 5.73, "volume_Å3_per_atom": 36.96, "magnetic_order": "ferromagnetic", "kind_of_order_is_decided_in_this_method": false, "net_moment_μB_per_formula_unit": 1.0, "dimensions_of_bonding": 3, "is_polar": false, "nearest_neighbours_Å": {"Zr–Te": 2.98, "Bi–Te": 3.14, "Rb–Te": 3.59}, "neighbours": {"Rb1": "6 Te (4 at 3.61 and 2 at 3.71 Å) [RbTe₆ octahedron, angles 75 to 105°]", "Rb2": "6 Te (2 at 3.59, 2 at 3.61 and 2 at 3.66 Å) [RbTe₆ octahedron, angles 72 to 105°]", "Bi": "6 Te (4 at 3.14 and 2 at 3.18 Å) [BiTe₆ octahedron, angles 81 to 95°]", "Zr": "6 Te (2 at 2.98 and 4 at 2.99 Å) [ZrTe₆ octahedron, angles 86 to 94°]", "Te1": "1 Zr at 2.98 Å, 2 Bi at 3.18 Å and 3 Rb (2 at 3.61 and 1 at 3.71 Å)", "Te2": "1 Zr at 2.99 Å, 2 Bi at 3.14 Å and 3 Rb (1 at 3.59, 1 at 3.61 and 1 at 3.66 Å)"}, "lowest_mixture_of_other_formulas": [{"formula": "RbBiTe2", "space_group": "R-3m", "share_of_atoms": 0.556, "formation_energy_eV_per_atom": -0.727, "structure_is_by_analogy": true}, {"formula": "Rb2ZrTe3", "space_group": "P2_1/c", "share_of_atoms": 0.333, "formation_energy_eV_per_atom": -1.218, "structure_is_from": "the Materials Project"}, {"formula": "ZrTe2", "space_group": "P-3m1", "share_of_atoms": 0.083, "formation_energy_eV_per_atom": -1.057, "structure_is_from": "the Materials Project"}, {"formula": "Bi", "share_of_atoms": 0.028}], "energy_above_that_mixture_meV_per_atom": 45}, "notes_on_the_results": {"notes": ["Through its 6 Te, Bi shares edges with 3 Bi and 3 Zr. Through its 6 Te, Zr shares edges with 6 Bi. That count leaves out Rb.", "The formation energy is relative to bcc Rb, rhombohedral Bi, ω-Zr (lower in r²SCAN+rVV10 than its usual form) and trigonal Te.", "The magnetic order is undecided, since the lowest states are too close to rank with confidence.", "The gap depends on the order: in r²SCAN+rVV10 and on the same k-points, another state, with opposed spins and no net moment, has a gap that is 0.23 eV wider.", "The band gap is indirect, from a point near k = (0.37, 0, 0.07) to a point near k = (0.34, 0, −0.49). Both edges of the gap belong to the majority spin. The least direct gap within one spin lies at a point near k = (0.35, 0, 0.1). The calculation leaves out spin–orbit coupling, which may narrow or close its gap. In our tests on 266 insulators with bismuth, it took 0.45 eV off the gap in the median, and up to 1.7. Here k is in the reciprocal axes of the conventional cell.", "Its bands and formation energy have no values with spin–orbit coupling, since the further runs for that didn't find the crystal's gap again, even without the coupling. Those runs have no gap, with the coupling or without it."], "on_the_method": {"known_error": "On compounds with a large volume per atom in our tests, it missed measured formation enthalpies by 0.06 eV per atom and volumes by 1.7% on average. Its competing phases and elements may have used any of our builds. Put on one zero, their energies agreed within 0.13 meV per atom in nine of ten, but about one magnetic run in fifty ended in another state."}}, "run_times": {"relaxation_and_ground_state": ["The learned potential PET-MAD, first guess at the structure, which DFT may not use (12 atoms): 14 s on 4 vCPUs (Intel Xeon).", "r²SCAN+rVV10 single point, 2 runs (12 atoms): 20 s (45 k-points, light settings) and 48 s (3×3×3 k-mesh, spin-polarised) on 4 vCPUs (Intel Xeon).", "r²SCAN+rVV10 single point, 10 runs (spin-polarised): from 8 s (12 atoms, 48 k-points, light settings) to 36 s (12 atoms, 128 k-points) on 16 vCPUs (Intel Xeon), summing to 3.6 min.", "r²SCAN+rVV10 relaxation, 4 runs (spin-polarised): from 30 s (12 atoms, 100 k-points, 2 steps) to 45 s (24 atoms, 48 k-points, 4 steps) on 16 vCPUs, summing to 2.5 min.", "r²SCAN+rVV10 relaxation (24 atoms, 60 k-points, spin-polarised, 3 steps): 4.3 min on 32 vCPUs (AMD EPYC).", "r²SCAN+rVV10 single point (24 atoms, 60 k-points, spin-polarised): 2.0 min on 32 vCPUs (AMD EPYC).", "r²SCAN+rVV10 single point with band energies, 5 runs (12 atoms, spin-polarised): from 18 s (30 k-points, bands at 17 k-points) to 41 s (96 k-points, bands at 120 k-points) on 16 vCPUs, summing to 2.4 min.", "r²SCAN+rVV10+SOC single point with band energies, 2 runs (12 atoms, 30 k-points, bands at 17 k-points): 54 to 59 s each on 16 vCPUs (Intel Xeon).", "r²SCAN+rVV10+SOC single point with band energies (12 atoms, 30 k-points, bands at 17 k-points): 11 min on 16 vCPUs (Intel Xeon).", "Together these used 9.0 vCPU-hours."]}}